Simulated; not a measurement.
{"formula": "MgAuO2", "space_group": "Cmmm", "property": "Seebeck coefficient against doping and temperature", "of": {"carriers": "holes"}, "method": {"name": "Boltzmann equation at a constant relaxation time, on HSE06's bands with spin–orbit coupling, as our own script fitted them to its levels and r²SCAN's", "program": "The DFT code and BoltzTraP2 26.3.1", "known_error": "In our tests on five undoped semimetals at 300 K, it had the wrong sign in two, and missed the measured coefficients by 8 to 79 μV/K, while it gave another, Fe₂VAl, a false gap of about 1 eV. In later tests with the DFT code on ScAs and WSi₂, whose bands overlap by over 1 eV, it had the right signs, and missed their small coefficients by up to 7 μV/K. Our only test on a doped crystal whose bands overlap by over 0.1 eV in r²SCAN was Cu₃SbSe₄, which is really a semiconductor, and there it missed measured coefficients by up to 370 μV/K."}, "notes": ["BoltzTraP2 interpolated the bands from 511 k-points that symmetry leaves distinct, and misses further points near the edges by about 1 meV.", "The undoped values hang on the gap, and the coefficient above all on the assumption that electrons and holes have the same relaxation time. At 300 K they hold only for a perfect crystal, since a real one's defects can outnumber so few carriers.", "Each mass is that of one parabolic band with as many holes and the same conductivity or Seebeck coefficient. Those are of the holes alone, and count the undoped crystal's own among them.", "The values without an axis are for grains of all orientations side by side.", "While one sign of carrier conducts, the coefficient depends on how the relaxation time changes with energy, and not on its length. The second set of values has scattering in proportion to the density of states, which in doped crystals missed measurements by more, nearly always falling short, and sometimes had the wrong sign.", "The highest power factor is sought among the dopings of 10¹⁷ to 10²¹ per cm³ that give the coefficient the carriers' own sign, and leave the Fermi level within 0.5 eV of the gap.", "Doping only moves the Fermi level in the static crystal's bands, which is crude at 10²¹ per cm³. Phonon drag and polarons are left out, and whether the crystal can be so doped or so heated isn't calculated."], "caution": "Some of these results are doubtful; see the notes after them.", "structure": {"cell": {"a": 5.648, "b": 11.21, "c": 3.03}, "sites": [["Mg", "4e", 0.25, 0.25, 0], ["Au", "2c", 0.5, 0, 0.5], ["Au", "2d", 0, 0, 0.5], ["O", "4i", 0, 0.1175, 0], ["O", "4j", 0, 0.3126, 0.5]], "relaxed_in": "r²SCAN", "starting_structure": "a calculated one from the Materials Project"}, "values": {"net_doping_per_cm3": [1e+18, 1e+19, 1e+20, 1e+21], "seebeck_coefficient_microvolt_per_K": {"300 K": [390, 201, 64, null], "600 K": [207, 247, 118, null], "900 K": [154, 169, 155, null]}, "seebeck_coefficient_with_scattering_by_density_of_states_microvolt_per_K": {"300 K": [341, 157, 35, null], "600 K": [286, 222, 72, null], "900 K": [197, 186, 102, null]}, "seebeck_coefficient_by_axis_microvolt_per_K": {"a": {"300 K": [385, 195, 60, null], "600 K": [325, 265, 112, null], "900 K": [244, 234, 150, null]}, "b": {"300 K": [384, 201, 62, null], "600 K": [-64, 162, 111, null], "900 K": [-51, -7, 119, null]}, "c": {"300 K": [394, 205, 66, null], "600 K": [200, 250, 124, null], "900 K": [148, 167, 164, null]}}, "conductivity_over_relaxation_time_1e18_per_ohm_m_s": {"300 K": [0.078, 0.77, 7.0, null], "600 K": [0.44, 0.87, 6.8, null], "900 K": [2.1, 2.4, 6.7, null]}, "conductivity_over_relaxation_time_by_axis_1e18_per_ohm_m_s": {"a": {"300 K": [0.095, 0.93, 7.8, null], "600 K": [0.44, 0.98, 7.4, null], "900 K": [2.0, 2.4, 7.1, null]}, "b": {"300 K": [0.021, 0.21, 1.9, null], "600 K": [0.17, 0.26, 1.8, null], "900 K": [0.79, 0.81, 1.7, null]}, "c": {"300 K": [0.12, 1.2, 11, null], "600 K": [0.69, 1.4, 11, null], "900 K": [3.5, 3.9, 11, null]}}, "undoped_seebeck_coefficient_microvolt_per_K": {"300 K": 322, "600 K": 191, "900 K": 152}, "undoped_seebeck_coefficient_with_scattering_by_density_of_states_microvolt_per_K": {"300 K": 597, "600 K": 294, "900 K": 198}, "undoped_seebeck_coefficient_by_axis_microvolt_per_K": {"a": {"300 K": 619, "600 K": 332, "900 K": 245}, "b": {"300 K": -250, "600 K": -104, "900 K": -57}, "c": {"300 K": 310, "600 K": 180, "900 K": 146}}, "undoped_conductivity_over_relaxation_time_1e18_per_ohm_m_s": {"300 K": 0.0045, "600 K": 0.41, "900 K": 2.1}, "undoped_conductivity_over_relaxation_time_by_axis_1e18_per_ohm_m_s": {"a": {"300 K": 0.0045, "600 K": 0.4, "900 K": 2.0}, "b": {"300 K": 0.0022, "600 K": 0.17, "900 K": 0.79}, "c": {"300 K": 0.0069, "600 K": 0.65, "900 K": 3.5}}, "undoped_carriers_of_each_sign_per_cm3": {"300 K": 4.7e+16, "600 K": 4.7e+18, "900 K": 2.7e+19}, "fermi_level_below_the_valence_band_top_eV": {"300 K": [-0.05, 0.02, 0.16, null], "600 K": [-0.07, -0.03, 0.14, null], "900 K": [-0.02, -0.01, 0.12, null]}, "conductivity_mass_in_electron_masses": {"300 K": [0.36, 0.37, 0.4, null], "600 K": [0.39, 0.39, 0.42, null], "900 K": [0.42, 0.42, 0.44, null]}, "seebeck_mass_in_electron_masses": {"300 K": [0.45, 0.45, 0.47, null], "600 K": [0.46, 0.46, 0.48, null], "900 K": [0.48, 0.48, 0.5, null]}, "highest_power_factor_over_relaxation_time_1e10_W_per_m_K2_s": {"300 K": 3.4, "600 K": 9.5, "900 K": 18}, "doping_at_that_power_factor_per_cm3": {"300 K": 3e+19, "600 K": 8e+19, "900 K": 2e+20}, "seebeck_coefficient_at_that_power_factor_microvolt_per_K": {"300 K": 135, "600 K": 130, "900 K": 113}, "gap_of_these_bands_eV": 0.37}, "ground_state": {"method": "r²SCAN", "program": "dft", "energy_above_hull_meV_per_atom": 66, "magnetic_order": "none"}, "notes_on_the_results": {"notes": ["The bands are r²SCAN's, corrected by a fit to HSE06's own levels at 78 k-points. Near the edges the fit misses a point that is left out of it by about 6 meV, on average.", "The bands have a gap of 0.37 eV, against an overlap of 0.20 eV in r²SCAN with spin–orbit coupling.", "Within 0.3 eV of their top, the valence bands have maxima at the zone-boundary point k = (0, 1, 0.5) (one valley). Here k is in the reciprocal axes of the conventional cell. Valleys with a barrier of under 15 meV between them count as one.", "If the real crystal has a gap, even HSE06 may leave it too narrow or closed, since the structure was relaxed without one, which can move the bonds that set it.", "The undoped crystal's own electrons and holes change the coefficient by 10 μV/K or more up to 10¹⁹ per cm³ at 600 K and up to 10¹⁹ at 900 K, and the second set's often at heavier doping and lower temperature too. Those values hang on the gap, and on giving electrons and holes the same relaxation time.", "A null Seebeck coefficient at one doping is where the Fermi level would lie over 0.5 eV beyond the gap, which wasn't calculated.", "The remaining notes are on the crystal's structure and ground state.", "The ground state's bands, in r²SCAN, touch or overlap only slightly, and that functional can close a real gap."]}, "run_times": {"this_property": ["r²SCAN+SOC single point with band energies, 10 runs (8 atoms, 528 k-points): from 13 s (bands at 16 k-points) to 32 s (bands at 129 k-points) on 16 vCPUs (Intel Xeon), summing to 3.7 min.", "Gaussian-process model of a hybrid's correction to the bands, 4 runs: 1 s each on 4 vCPUs (Intel Xeon), summing to 4 s.", "HSE06+SOC single point with band energies, 3 runs (8 atoms, 48 k-points, light settings): from 54 s (bands at 19 k-points) to 62 s (bands at 24 k-points) on 16 vCPUs (Intel Xeon), summing to 3.0 min.", "BoltzTraP2, band interpolation and Boltzmann transport (8 atoms, 2 bands, 511 irreducible k-points): 23 s on 4 vCPUs (Intel Xeon).", "BoltzTraP2, band interpolation and search for valleys (8 atoms, 2 bands, 511 irreducible k-points): 20 s on 4 vCPUs (Intel Xeon).", "Together these used 1.8 vCPU-hours."]}}